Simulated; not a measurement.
{"formula": "Li2B2O4(OH)4", "space_group": "P2_1/c", "property": "infrared spectrum", "method": {"name": "r²SCAN+rVV10, from the harmonic vibrations at Γ and the Born charges, with the response to a field in r²SCAN", "program": "dft", "known_error": "In our tests of r²SCAN on 200 measured infrared and Raman lines of 41 crystals, half of the frequencies were within 1.6% and nine in ten within 7%, soft ones worst, but no intensity was compared with a measurement."}, "notes": ["By symmetry, the optical modes are 24Ag + 24Bg, seen in Raman spectra alone; and 23Au + 22Bu, seen in infrared spectra alone.", "Only a few kinds of bond are examined in naming a mode's motion, so it may also stretch others.", "The lines are at their harmonic, transverse frequencies. Stability away from Γ wasn't calculated. Intensities are areas, averaged over directions and for a mole of the formula as it's written. A relative one has the largest as 100, and is null where symmetry forbids the line. Brackets give the direction of the field that is absorbed. Only the main shares of the kinetic energy are given.", "Harmonic stretches of bonds to H lie several per cent above the real ones.", "The remaining notes are on the crystal's structure and ground state.", "The gap in r²SCAN+rVV10 is typically 20 to 30% too narrow, by our tests."], "structure": {"cell": {"a": 6.954, "b": 7.775, "c": 4.987, "beta": 98.92}, "sites": [["Li", "4e", 0.0971, 0.1744, 0.0623], ["H", "4e", 0.3439, 0.7207, 0.2603], ["H", "4e", 0.3963, 0.1339, 0.4149], ["B", "4e", 0.2004, 0.5332, 0.0287], ["O", "4e", 0.0528, 0.6235, 0.8231], ["O", "4e", 0.1046, -0.0006, 0.7719], ["O", "4e", 0.2557, 0.127, 0.415], ["O", "4e", 0.3565, 0.6537, 0.0985]], "relaxed_in": "r²SCAN+rVV10", "starting_structure": "a measured one from the Crystallography Open Database"}, "values": {"infrared_active_lines": 45, "strongest_line_cm-1": 3434, "its_intensity_km_per_mol": 3842, "total_intensity_km_per_mol": 11638, "highest_polar_longitudinal_frequency_cm-1": 3593, "lines": [{"frequency_cm-1": 87, "symmetry": "Ag", "relative_intensity": null, "raman_active": true, "kinetic_energy": "O 87%", "motion": "turns H₄B₂O₈ groups"}, {"frequency_cm-1": 121, "symmetry": "Au (∥ b)", "relative_intensity": 0, "raman_active": false, "kinetic_energy": "O 83%", "motion": "shifts H₄B₂O₈ groups"}, {"frequency_cm-1": 127, "symmetry": "Bg", "relative_intensity": null, "raman_active": true, "kinetic_energy": "O 86%", "motion": "turns H₄B₂O₈ groups"}, {"frequency_cm-1": 141, "symmetry": "Au (∥ b)", "relative_intensity": 0, "raman_active": false, "kinetic_energy": "O 80%", "motion": "shifts H₄B₂O₈ groups"}, {"frequency_cm-1": 147, "symmetry": "Ag", "relative_intensity": null, "raman_active": true, "kinetic_energy": "O 90%", "motion": "turns H₄B₂O₈ groups"}, {"frequency_cm-1": 178, "symmetry": "Ag", "relative_intensity": null, "raman_active": true, "kinetic_energy": "O 79%", "motion": "turns H₄B₂O₈ groups"}, {"frequency_cm-1": 185, "symmetry": "Bg", "relative_intensity": null, "raman_active": true, "kinetic_energy": "O 84%", "motion": "turns H₄B₂O₈ groups"}, {"frequency_cm-1": 187, "symmetry": "Bu (⊥ b)", "relative_intensity": 0, "raman_active": false, "kinetic_energy": "O 83%", "motion": "shifts H₄B₂O₈ groups"}, {"frequency_cm-1": 199, "symmetry": "Bg", "relative_intensity": null, "raman_active": true, "kinetic_energy": "O 78%", "motion": "turns H₄B₂O₈ groups"}, {"frequency_cm-1": 227, "symmetry": "Bu (⊥ b)", "relative_intensity": 2, "raman_active": false, "kinetic_energy": "O 85%", "motion": "bends H₄B₂O₈ groups"}, {"frequency_cm-1": 233, "symmetry": "Bu (⊥ b)", "relative_intensity": 2, "raman_active": false, "kinetic_energy": "O 69%, Li 25%", "motion": "bends H₄B₂O₈ groups"}, {"frequency_cm-1": 237, "symmetry": "Au (∥ b)", "relative_intensity": 2, "raman_active": false, "kinetic_energy": "Li 89%"}, {"frequency_cm-1": 260, "symmetry": "Bg", "relative_intensity": null, "raman_active": true, "kinetic_energy": "Li 67%, O 32%"}, {"frequency_cm-1": 262, "symmetry": "Au (∥ b)", "relative_intensity": 0, "raman_active": false, "kinetic_energy": "O 91%", "motion": "bends H₄B₂O₈ groups"}, {"frequency_cm-1": 276, "symmetry": "Ag", "relative_intensity": null, "raman_active": true, "kinetic_energy": "Li 80%, O 18%"}, {"frequency_cm-1": 284, "symmetry": "Au (∥ b)", "relative_intensity": 0, "raman_active": false, "kinetic_energy": "O 92%", "motion": "bends H₄B₂O₈ groups"}, {"frequency_cm-1": 284, "symmetry": "Bu (⊥ b)", "relative_intensity": 0, "raman_active": false, "kinetic_energy": "O 74%, Li 21%", "motion": "bends H₄B₂O₈ groups"}, {"frequency_cm-1": 302, "symmetry": "Bu (⊥ b)", "relative_intensity": 3, "raman_active": false, "kinetic_energy": "Li 54%, O 42%"}, {"frequency_cm-1": 302, "symmetry": "Ag", "relative_intensity": null, "raman_active": true, "kinetic_energy": "O 78%", "motion": "bends H₄B₂O₈ groups"}, {"frequency_cm-1": 315, "symmetry": "Bg", "relative_intensity": null, "raman_active": true, "kinetic_energy": "O 81%", "motion": "bends H₄B₂O₈ groups"}, {"frequency_cm-1": 318, "symmetry": "Au (∥ b)", "relative_intensity": 0, "raman_active": false, "kinetic_energy": "O 92%", "motion": "bends H₄B₂O₈ groups"}, {"frequency_cm-1": 323, "symmetry": "Bg", "relative_intensity": null, "raman_active": true, "kinetic_energy": "O 71%", "motion": "bends H₄B₂O₈ groups"}, {"frequency_cm-1": 337, "symmetry": "Ag", "relative_intensity": null, "raman_active": true, "kinetic_energy": "O 82%", "motion": "bends H₄B₂O₈ groups"}, {"frequency_cm-1": 358, "symmetry": "Ag", "relative_intensity": null, "raman_active": true, "kinetic_energy": "O 51%, Li 42%", "motion": "bends H₄B₂O₈ groups"}, {"frequency_cm-1": 384, "symmetry": "Au (∥ b)", "relative_intensity": 8, "raman_active": false, "kinetic_energy": "Li 78%, O 20%"}, {"frequency_cm-1": 390, "symmetry": "Bg", "relative_intensity": null, "raman_active": true, "kinetic_energy": "O 73%, Li 19%", "motion": "bends H₄B₂O₈ groups"}, {"frequency_cm-1": 408, "symmetry": "Ag", "relative_intensity": null, "raman_active": true, "kinetic_energy": "O 72%, Li 21%", "motion": "bends H₄B₂O₈ groups"}, {"frequency_cm-1": 411, "symmetry": "Bu (⊥ b)", "relative_intensity": 0, "raman_active": false, "kinetic_energy": "O 55%, Li 36%", "motion": "bends H₄B₂O₈ groups"}, {"frequency_cm-1": 423, "symmetry": "Ag", "relative_intensity": null, "raman_active": true, "kinetic_energy": "Li 64%, O 32%"}, {"frequency_cm-1": 425, "symmetry": "Bu (⊥ b)", "relative_intensity": 3, "raman_active": false, "kinetic_energy": "Li 71%, O 26%"}, {"frequency_cm-1": 427, "symmetry": "Ag", "relative_intensity": null, "raman_active": true, "kinetic_energy": "O 58%, Li 34%", "motion": "bends H₄B₂O₈ groups"}, {"frequency_cm-1": 430, "symmetry": "Bg", "relative_intensity": null, "raman_active": true, "kinetic_energy": "O 92%", "motion": "bends H₄B₂O₈ groups"}, {"frequency_cm-1": 449, "symmetry": "Au (∥ b)", "relative_intensity": 1, "raman_active": false, "kinetic_energy": "O 81%", "motion": "bends H₄B₂O₈ groups"}, {"frequency_cm-1": 455, "symmetry": "Bg", "relative_intensity": null, "raman_active": true, "kinetic_energy": "Li 61%, O 36%"}, {"frequency_cm-1": 463, "symmetry": "Bu (⊥ b)", "relative_intensity": 8, "raman_active": false, "kinetic_energy": "Li 51%, O 30%, H 18%"}, {"frequency_cm-1": 491, "symmetry": "Bg", "relative_intensity": null, "raman_active": true, "kinetic_energy": "Li 69%, O 23%"}, {"frequency_cm-1": 500, "symmetry": "Ag", "relative_intensity": null, "raman_active": true, "kinetic_energy": "O 65%, H 26%", "motion": "bends H₄B₂O₈ groups"}, {"frequency_cm-1": 502, "symmetry": "Au (∥ b)", "relative_intensity": 0, "raman_active": false, "kinetic_energy": "Li 63%, O 31%"}, {"frequency_cm-1": 519, "symmetry": "Bg", "relative_intensity": null, "raman_active": true, "kinetic_energy": "O 88%", "motion": "bends H₄B₂O₈ groups"}, {"frequency_cm-1": 535, "symmetry": "Ag", "relative_intensity": null, "raman_active": true, "kinetic_energy": "O 71%", "motion": "bends H₄B₂O₈ groups"}, {"frequency_cm-1": 540, "symmetry": "Bu (⊥ b)", "relative_intensity": 1, "raman_active": false, "kinetic_energy": "O 80%", "motion": "bends H₄B₂O₈ groups"}, {"frequency_cm-1": 543, "symmetry": "Bg", "relative_intensity": null, "raman_active": true, "kinetic_energy": "O 83%", "motion": "bends H₄B₂O₈ groups"}, {"frequency_cm-1": 549, "symmetry": "Bu (⊥ b)", "relative_intensity": 1, "raman_active": false, "kinetic_energy": "O 64%, H 29%", "motion": "bends H₄B₂O₈ groups"}, {"frequency_cm-1": 554, "symmetry": "Au (∥ b)", "relative_intensity": 0, "raman_active": false, "kinetic_energy": "O 80%", "motion": "bends H₄B₂O₈ groups"}, {"frequency_cm-1": 559, "symmetry": "Ag", "relative_intensity": null, "raman_active": true, "kinetic_energy": "O 67%, H 21%", "motion": "bends H₄B₂O₈ groups"}, {"frequency_cm-1": 567, "symmetry": "Bu (⊥ b)", "relative_intensity": 1, "raman_active": false, "kinetic_energy": "O 65%, H 32%", "motion": "bends H₄B₂O₈ groups"}, {"frequency_cm-1": 570, "symmetry": "Au (∥ b)", "relative_intensity": 0, "raman_active": false, "kinetic_energy": "O 77%, Li 18%", "motion": "bends H₄B₂O₈ groups"}, {"frequency_cm-1": 577, "symmetry": "Bg", "relative_intensity": null, "raman_active": true, "kinetic_energy": "O 65%, Li 22%", "motion": "bends H₄B₂O₈ groups"}, {"frequency_cm-1": 590, "symmetry": "Ag", "relative_intensity": null, "raman_active": true, "kinetic_energy": "O 49%, H 40%", "motion": "bends H₄B₂O₈ groups"}, {"frequency_cm-1": 660, "symmetry": "Au (∥ b)", "relative_intensity": 0, "raman_active": false, "kinetic_energy": "O 82%", "motion": "bends H₄B₂O₈ groups"}, {"frequency_cm-1": 677, "symmetry": "Bg", "relative_intensity": null, "raman_active": true, "kinetic_energy": "H 91%", "motion": "bends H₄B₂O₈ groups"}, {"frequency_cm-1": 680, "symmetry": "Bu (⊥ b)", "relative_intensity": 0, "raman_active": false, "kinetic_energy": "O 73%, H 19%", "motion": "bends H₄B₂O₈ groups"}, {"frequency_cm-1": 681, "symmetry": "Au (∥ b)", "relative_intensity": 0, "raman_active": false, "kinetic_energy": "H 91%", "motion": "bends H₄B₂O₈ groups"}, {"frequency_cm-1": 719, "symmetry": "Ag", "relative_intensity": null, "raman_active": true, "kinetic_energy": "H 85%", "motion": "bends H₄B₂O₈ groups"}, {"frequency_cm-1": 746, "symmetry": "Bg", "relative_intensity": null, "raman_active": true, "kinetic_energy": "O 92%", "motion": "stretches B–O"}, {"frequency_cm-1": 752, "symmetry": "Ag", "relative_intensity": null, "raman_active": true, "kinetic_energy": "O 85%", "motion": "stretches B–O"}, {"frequency_cm-1": 757, "symmetry": "Bu (⊥ b)", "relative_intensity": 3, "raman_active": false, "kinetic_energy": "H 92%", "motion": "bends H₄B₂O₈ groups"}, {"frequency_cm-1": 783, "symmetry": "Au (∥ b)", "relative_intensity": 0, "raman_active": false, "kinetic_energy": "O 96%", "motion": "stretches B–O"}, {"frequency_cm-1": 785, "symmetry": "Bu (⊥ b)", "relative_intensity": 2, "raman_active": false, "kinetic_energy": "O 96%", "motion": "stretches B–O"}, {"frequency_cm-1": 814, "symmetry": "Bg", "relative_intensity": null, "raman_active": true, "kinetic_energy": "H 47%, B 35%, O 18%"}, {"frequency_cm-1": 816, "symmetry": "Au (∥ b)", "relative_intensity": 5, "raman_active": false, "kinetic_energy": "H 92%", "motion": "bends H₄B₂O₈ groups"}, {"frequency_cm-1": 844, "symmetry": "Ag", "relative_intensity": null, "raman_active": true, "kinetic_energy": "B 66%, O 28%", "motion": "stretches B–O antisymmetrically"}, {"frequency_cm-1": 862, "symmetry": "Bg", "relative_intensity": null, "raman_active": true, "kinetic_energy": "H 50%, B 34%, O 16%"}, {"frequency_cm-1": 871, "symmetry": "Bu (⊥ b)", "relative_intensity": 3, "raman_active": false, "kinetic_energy": "O 87%", "motion": "stretches O–O"}, {"frequency_cm-1": 874, "symmetry": "Au (∥ b)", "relative_intensity": 1, "raman_active": false, "kinetic_energy": "O 83%", "motion": "stretches O–O"}, {"frequency_cm-1": 907, "symmetry": "Bg", "relative_intensity": null, "raman_active": true, "kinetic_energy": "O 99%", "motion": "stretches O–O"}, {"frequency_cm-1": 910, "symmetry": "Ag", "relative_intensity": null, "raman_active": true, "kinetic_energy": "O 98%", "motion": "stretches O–O"}, {"frequency_cm-1": 924, "symmetry": "Au (∥ b)", "relative_intensity": 4, "raman_active": false, "kinetic_energy": "B 56%, O 38%", "motion": "stretches B–O antisymmetrically"}, {"frequency_cm-1": 952, "symmetry": "Bu (⊥ b)", "relative_intensity": 18, "raman_active": false, "kinetic_energy": "B 55%, O 34%", "motion": "stretches B–O antisymmetrically"}, {"frequency_cm-1": 965, "symmetry": "Bu (⊥ b)", "relative_intensity": 28, "raman_active": false, "kinetic_energy": "B 63%, O 27%", "motion": "stretches B–O antisymmetrically"}, {"frequency_cm-1": 967, "symmetry": "Au (∥ b)", "relative_intensity": 0, "raman_active": false, "kinetic_energy": "B 61%, O 25%", "motion": "stretches B–O antisymmetrically"}, {"frequency_cm-1": 981, "symmetry": "Ag", "relative_intensity": null, "raman_active": true, "kinetic_energy": "B 41%, H 31%, O 27%", "motion": "stretches B–O antisymmetrically"}, {"frequency_cm-1": 986, "symmetry": "Bg", "relative_intensity": null, "raman_active": true, "kinetic_energy": "B 49%, O 30%, H 21%", "motion": "stretches B–O antisymmetrically"}, {"frequency_cm-1": 1099, "symmetry": "Bu (⊥ b)", "relative_intensity": 5, "raman_active": false, "kinetic_energy": "H 58%, B 25%, O 17%", "motion": "bends H₄B₂O₈ groups"}, {"frequency_cm-1": 1103, "symmetry": "Au (∥ b)", "relative_intensity": 12, "raman_active": false, "kinetic_energy": "B 44%, H 36%, O 19%", "motion": "stretches B–O antisymmetrically"}, {"frequency_cm-1": 1115, "symmetry": "Bg", "relative_intensity": null, "raman_active": true, "kinetic_energy": "B 72%, O 22%", "motion": "stretches B–O antisymmetrically"}, {"frequency_cm-1": 1132, "symmetry": "Ag", "relative_intensity": null, "raman_active": true, "kinetic_energy": "B 67%, O 22%", "motion": "stretches B–O antisymmetrically"}, {"frequency_cm-1": 1222, "symmetry": "Bu (⊥ b)", "relative_intensity": 7, "raman_active": false, "kinetic_energy": "B 49%, H 41%"}, {"frequency_cm-1": 1229, "symmetry": "Au (∥ b)", "relative_intensity": 12, "raman_active": false, "kinetic_energy": "H 49%, B 38%", "motion": "bends H₄B₂O₈ groups"}, {"frequency_cm-1": 1232, "symmetry": "Bg", "relative_intensity": null, "raman_active": true, "kinetic_energy": "H 70%, B 20%", "motion": "bends H₄B₂O₈ groups"}, {"frequency_cm-1": 1235, "symmetry": "Ag", "relative_intensity": null, "raman_active": true, "kinetic_energy": "H 57%, B 30%", "motion": "bends H₄B₂O₈ groups"}, {"frequency_cm-1": 1291, "symmetry": "Au (∥ b)", "relative_intensity": 5, "raman_active": false, "kinetic_energy": "H 82%", "motion": "bends H₄B₂O₈ groups"}, {"frequency_cm-1": 1293, "symmetry": "Ag", "relative_intensity": null, "raman_active": true, "kinetic_energy": "H 79%", "motion": "bends H₄B₂O₈ groups"}, {"frequency_cm-1": 1303, "symmetry": "Bg", "relative_intensity": null, "raman_active": true, "kinetic_energy": "H 85%", "motion": "bends H₄B₂O₈ groups"}, {"frequency_cm-1": 1306, "symmetry": "Bu (⊥ b)", "relative_intensity": 8, "raman_active": false, "kinetic_energy": "H 62%, B 23%", "motion": "bends H₄B₂O₈ groups"}, {"frequency_cm-1": 3390, "symmetry": "Bg", "relative_intensity": null, "raman_active": true, "kinetic_energy": "H 94%", "motion": "stretches O–H"}, {"frequency_cm-1": 3397, "symmetry": "Au (∥ b)", "relative_intensity": 4, "raman_active": false, "kinetic_energy": "H 94%", "motion": "stretches O–H"}, {"frequency_cm-1": 3411, "symmetry": "Ag", "relative_intensity": null, "raman_active": true, "kinetic_energy": "H 94%", "motion": "stretches O–H"}, {"frequency_cm-1": 3434, "symmetry": "Bu (⊥ b)", "relative_intensity": 100, "raman_active": false, "kinetic_energy": "H 94%", "motion": "stretches O–H"}, {"frequency_cm-1": 3494, "symmetry": "Ag", "relative_intensity": null, "raman_active": true, "kinetic_energy": "H 94%", "motion": "stretches O–H"}, {"frequency_cm-1": 3494, "symmetry": "Bu (⊥ b)", "relative_intensity": 33, "raman_active": false, "kinetic_energy": "H 94%", "motion": "stretches O–H"}, {"frequency_cm-1": 3579, "symmetry": "Au (∥ b)", "relative_intensity": 16, "raman_active": false, "kinetic_energy": "H 94%", "motion": "stretches O–H"}, {"frequency_cm-1": 3588, "symmetry": "Bg", "relative_intensity": null, "raman_active": true, "kinetic_energy": "H 94%", "motion": "stretches O–H"}]}, "ground_state": {"method": "r²SCAN+rVV10", "program": "dft", "energy_above_hull_meV_per_atom": 97, "magnetic_order": "none"}, "notes_on_the_results": {"notes": ["The Born charges, as means over directions and each element's atoms, are 1.03 for Li, 0.62 for H, 2.03 for B and −1.07 for O. A line's dipole needn't follow from the mean Born charges, since their principal values run from 0.31 to 1.39 for H and from −1.92 to −0.47 for O."]}, "run_times": {"this_property": ["r²SCAN+rVV10 finite-difference Γ-point phonons with their ground state (32 atoms, 45 k-points): 4.7 min on 16 vCPUs (Intel Xeon).", "r²SCAN DFPT permittivity and Born charges with their ground state (32 atoms, 45 k-points, further k-points of its own for the field's response): 3 s on one H100 GPU.", "Together these used 74 vCPU-minutes and 3 s of an H100."]}}